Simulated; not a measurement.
{"formula": "La7AsCl12", "space_group": "R-3", "property": "band gap", "method": {"name": "HSE06, without phonons or spin–orbit coupling", "program": "dft", "known_error": "In our tests HSE06 closed several narrow gaps, of up to 0.3 eV, and an optical one of 0.75 eV. A zero can also be false where the real crystal has a lower symmetry."}, "notes": ["The calculation keeps the crystal's symmetry, so it could miss a gap that needs orbitals or charges to order, or atoms to pair.", "The remaining notes are on the crystal's structure and ground state.", "Without a U, r²SCAN+rVV10 can turn an insulating oxide or halide with moments into a metal.", "r²SCAN+rVV10 can give a metal moments that are too large, or that the real one lacks, and can choose the wrong order."], "caution": "Some of these results are doubtful; see the notes after them.", "values": {"band_gap_eV": 0.0}, "structure": {"cell": {"a": 14.873, "c": 9.783}, "sites": [["La", "3a", 0, 0, 0], ["La", "18f", 0.0449, 0.1735, 0.3325], ["As", "3b", 0, 0, 0.5], ["Cl", "18f", 0.0268, 0.5864, 0.1659], ["Cl", "18f", 0.047, 0.1826, 0.8448]], "relaxed_in": "r²SCAN+rVV10", "starting_structure": "a calculated one from the Alexandria database"}, "ground_state": {"method": "r²SCAN+rVV10", "program": "dft", "energy_above_hull_meV_per_atom": 71, "band_gap_eV": 0.0, "magnetic_order": "ferromagnetic", "kind_of_order_is_decided_in_this_method": false}, "notes_on_the_results": {"notes": ["HSE06 loses the moments that r²SCAN+rVV10 has, so its result is for a state without any.", "The bands touch, cross or nearly do, so any gap is under 0.05 eV.", "The band edges aren't followed once the gap has closed, so how far the bands overlap or have crossed is unknown.", "The remaining notes are on the crystal's structure and ground state.", "The magnetic order is undecided, since no order with opposed spins was tried."]}, "run_times": {"this_property": ["HSE06 single point with band energies (20 atoms, 3×3×3 k-mesh, bands at 8 k-points, spin-polarised): 4.3 min on 16 vCPUs (Intel Xeon)."]}}